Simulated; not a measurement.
{"formula": "CuPdOSe", "space_group": "P4/nmm", "property": "band gap", "method": {"name": "HSE06, without phonons or spin–orbit coupling", "program": "dft", "known_error": "In our tests HSE06 closed several narrow gaps, of up to 0.3 eV, and an optical one of 0.75 eV. A zero can also be false where the real crystal has a lower symmetry."}, "notes": ["The calculation keeps the crystal's symmetry, so it could miss a gap that needs orbitals or charges to order, or atoms to pair."], "structure": {"origin_choice": 2, "cell": {"a": 4.325, "c": 6.58}, "sites": [["Cu", "2c", 0.25, 0.25, 0.2305], ["Pd", "2a", 0.75, 0.25, 0], ["O", "2c", 0.25, 0.25, 0.5105], ["Se", "2c", 0.25, 0.25, 0.7688]], "relaxed_in": "r²SCAN", "starting_structure": "a calculated one from the Open Quantum Materials Database"}, "values": {"band_gap_eV": 0.0}, "ground_state": {"method": "r²SCAN", "program": "dft", "energy_above_hull_meV_per_atom": 476, "band_gap_eV": 0.0, "magnetic_order": "none"}, "run_times": {"this_property": ["HSE06 single point with band energies (8 atoms, 128 k-points, bands at 4 k-points): 68 s on 16 vCPUs (AMD EPYC).", "HSE06 single point (8 atoms, 128 k-points): 28 s on 16 vCPUs (AMD EPYC).", "Together these used 26 vCPU-minutes."]}}